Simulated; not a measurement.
{"material": "amorphous Hf₅₁Zr₄₀Sr₉ oxide", "nominal_atomic_percent": {"Hf": 17.53, "O": 65.64, "Sr": 3.09, "Zr": 13.75}, "how_its_cells_were_made": "The learned potential PET-MAD-S 1.6 cooled 6 melts of about 101 atoms (starting temperature 4200 to 4500 K) at 92 to 99 K/ps, with its pressure corrected to DFT's, to 45% of their starting temperature, and then to 300 K in a few ps. VASP, in r²SCAN+rVV10 without spin, then relaxed each glass's atoms and volume at 0 K. Springs kept the hot anions from pairing. So fast a quench leaves more disorder than a real glass has, and the composition may really crystallise or unmix.", "cell": "Number 5 of 6. One cell's values scatter about the glass's.", "atoms_in_the_cell": {"Hf": 18, "O": 67, "Sr": 3, "Zr": 14}, "structure": {"method": "A learned potential's quench, last relaxed in r²SCAN+rVV10 by our DFT code.", "cubic_cell_side_angstrom": 10.864, "positions_angstrom": {"Hf": [[4.44, 6.2, 6.45], [5.83, 7.58, 0.91], [8.71, 9.29, 0.32], [10.25, 3.26, 10.04], [1.97, 1.77, 8.92], [10.75, 9.15, 8.59], [3.91, 0.5, 4.19], [0.17, 7.42, 5.83], [5.46, 5.29, 3.54], [4.44, 2.82, 6.52], [3.49, 7.94, 3.7], [8.03, 4.81, 1.4], [7.39, 3.8, 7.69], [6.3, 10.62, 2.18], [2.67, 7.5, 9.47], [2.14, 4.36, 4.36], [7.23, 2.33, 4.69], [9.54, 6.23, 8.96]], "O": [[1.47, 9.02, 10.03], [9.86, 7.95, 10.11], [3.45, 3.92, 2.84], [5.73, 7.43, 7.61], [1.47, 3.82, 9.57], [6.53, 3.42, 9.54], [3.62, 2.75, 8.26], [9.32, 10.33, 9.5], [1.72, 0.41, 7.36], [7.86, 0.46, 3.6], [4.6, 7.5, 10.17], [0.65, 5.45, 5.73], [7.11, 8.52, 10.26], [8.04, 0.21, 0.93], [0.98, 2.81, 7.09], [7.28, 8.74, 1.97], [5.55, 3.63, 4.71], [2.37, 6.12, 0.06], [5.76, 1.26, 0.86], [4.76, 9.65, 3.59], [9.58, 7.78, 7.42], [0.18, 1.51, 9.75], [2.14, 10.44, 4.73], [9.49, 5.31, 10.77], [1.38, 5.31, 2.77], [6.15, 6.34, 5.25], [3.67, 5.97, 4.47], [6.8, 5.93, 0.26], [8.42, 1.19, 5.98], [7.86, 5.82, 7.89], [7.29, 9.41, 7.32], [8.59, 2.94, 0.52], [0.39, 3.36, 1.02], [1.29, 8.6, 7.09], [4.92, 9.61, 0.96], [9.5, 5.77, 2.66], [2.34, 8.71, 2.17], [7.63, 8.68, 4.8], [7.1, 6.23, 2.8], [8.35, 3.83, 5.81], [8.42, 3.39, 3.31], [3.15, 6.13, 8.08], [2.81, 2.26, 4.95], [10.6, 0.39, 4.26], [1.51, 7.81, 4.33], [6.6, 0.23, 9.14], [10.12, 8.73, 4.55], [6.39, 2.25, 6.73], [3.34, 0.96, 2.25], [4.31, 0.49, 6.18], [8.58, 2.23, 8.73], [5.61, 1.4, 3.5], [10.11, 4.42, 8.31], [3.79, 9.22, 8.48], [9.85, 8.69, 2.04], [0.89, 10.77, 1.69], [9.11, 6.49, 5.17], [3.66, 3.35, 0.29], [9.96, 10.36, 6.98], [2.96, 0.62, 10.15], [4.59, 6.86, 2.34], [3.82, 8.17, 5.76], [3.06, 4.47, 6.26], [0.71, 6.56, 8.61], [6.11, 3.99, 1.99], [0.36, 3.16, 4.4], [5.48, 4.58, 7.29]], "Sr": [[0.34, 6.92, 1.16], [9.96, 1.62, 2.17], [4.79, 4.93, 9.69]], "Zr": [[3.02, 9.78, 6.75], [7.18, 1.78, 10.4], [1.0, 1.46, 5.63], [2.75, 10.39, 0.85], [4.63, 2.61, 1.82], [5.82, 9.11, 8.84], [8.3, 0.36, 7.9], [0.74, 9.58, 3.3], [8.88, 10.34, 5.05], [9.66, 4.58, 4.47], [8.55, 7.58, 3.34], [2.09, 4.35, 1.05], [1.44, 4.74, 7.74], [7.47, 7.43, 6.51]]}}, "density": {"method": "The volume that VASP's r²SCAN+rVV10 gave after the learned potential's quench.", "known_error": "It was 4% from the measured density (root mean square) in 45 oxide glasses and dense films.", "g_per_cm3": 7.54}, "thermal_conductivity": {"method": "Calculated by the harmonic theory of Allen and Feldman, in r²SCAN+rVV10 without spin, by our plane-wave PAW DFT code. That relaxed the cell's atoms again at its volume, to 0.003 eV/Å, and found its force constants by perturbation theory, at 500 eV and Γ. They were interpolated to 4×4×4 wavevectors, with the long-ranged forces of the Born charges. A mode's diffusivity sums its couplings to the others by the heat flux, and we gave that sum's delta function a Gaussian's standard deviation of 1.1 meV, which is four spacings of the lower half of the modes. The modes have Bose–Einstein statistics, and the structure is frozen at every temperature. Anharmonicity, the long free paths of sound waves, any electrons' heat and a film's interfaces are left out.", "known_error": "It usually reads low, and it failed its check on films. For about 55 bulk oxide glasses at room temperature, it gave a median 0.8 of the measured value, and 0.65 to 1.1 for eight in ten. About a quarter of those were measured as diffusivities, which we multiplied by our own heat capacities. For 19 oxide and nitride films the median was 0.8 too, but that range was 0.5 to 1.6, and it predicted the changes between one laboratory's films no better than assuming none. In–Zn and In–Ga–Zn oxides read 0.45 to 0.75, and no oxide of Hf or Zr could be checked. Other temperatures are nearly unchecked, and the cold values can be much lower still, as Si₃N₄'s was at 100 K.", "at_300_k_w_per_m_k": 0.883, "along_x_y_and_z_at_300_k_w_per_m_k": [0.824, 0.935, 0.888], "by_temperature_w_per_m_k": {"100 K": 0.421, "150 K": 0.597, "200 K": 0.727, "250 K": 0.818, "300 K": 0.883, "400 K": 0.961, "500 K": 1.0, "600 K": 1.03}}, "dielectric_response": {"method": "Perturbation theory in r²SCAN+rVV10 by our DFT code, on a shifted 2×2×2 mesh, with the ions' part from the harmonic modes at Γ. One soft mode can dominate that part in a cell.", "known_error": "These weren't themselves checked against measurements. In 356 oxide cells both constants were a median 2% above those of a method in VASP, whose static constant erred by about 25% against measured oxides. That one was 1.6 to 1.8 times too high for five of nine films with much La or Zr, and only 0.4 to 0.6 of the four highest measured constants, those of Nb₂O₅, SrTa₂O₆, LaLuO₃ and a bismuth borate.", "electronic_dielectric_constant": 4.44, "static_dielectric_constant": 22.3, "mean_born_charges_e": {"Hf": 5.02, "O": -2.53, "Sr": 2.65, "Zr": 5.09}}, "run_times": ["r²SCAN+rVV10 relaxation, perturbation theory with a field and Allen–Feldman sums in our DFT code (102 atoms): 878 s on 16 vCPUs (AMD EPYC)."]}